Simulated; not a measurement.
{"formula": "Ba6PtAu2P", "space_group": "R3", "property": "plasma frequency and Fermi velocity", "method": {"name": "r²SCAN", "program": "The DFT code and BoltzTraP2 26.3.1", "known_error": "In our tests on 28 metals, its plasma frequencies missed the measured ones by 13% in the median and were mostly too high, most of all in the magnets Fe and FeSn, at 1.7 and 2.6 times the measured."}, "notes": ["BoltzTraP2 interpolated the bands from 604 irreducible k-points. The sums over the Fermi surface are at 300 K, without spin–orbit coupling. The plasma frequency is Drude's, unscreened. All electrons are taken to have one mean free path λ, which isn't calculated. Correlations that make electrons heavier are left out."], "structure": {"cell": {"a": 8.044, "c": 22.703}, "sites": [["Ba", "9b", 0.0108, 0.3667, 0], ["Ba", "9b", 0.0116, 0.6423, 0.5008], ["Pt", "3a", 0, 0, 0.2452], ["Au", "3a", 0, 0, 0.4308], ["Au", "3a", 0, 0, 0.9329], ["P", "3a", 0, 0, 0.7437]], "relaxed_in": "r²SCAN", "starting_structure": "a calculated one from the Alexandria database"}, "values": {"plasma_frequency_eV": 1.4, "rms_fermi_velocity_1e5_m_per_s": 1.8, "resistivity_times_mean_free_path_1e-16_ohm_m2": 49.3, "lowest_plasma_frequency_eV": 1.24, "highest_plasma_frequency_eV": 1.66, "resistivity_times_mean_free_path_along_best_axis_1e-16_ohm_m2": 38.0, "resistivity_times_mean_free_path_along_worst_axis_1e-16_ohm_m2": 58.1}, "ground_state": {"method": "r²SCAN", "program": "dft", "energy_above_hull_meV_per_atom": 81, "magnetic_order": "none"}, "notes_on_the_results": {"notes": ["The plasma frequency is 1.24 eV in the ab plane and 1.66 along c, with a root mean square of 1.40. On their own k-mesh, these sums have 0.97 states per eV and atom at the Fermi level.", "The resistivity times λ is 58.1 × 10⁻¹⁶ Ω m² in the ab plane and 38.0 along c, with a harmonic mean of 49.3."]}, "run_times": {"this_property": ["r²SCAN single point with band energies, 7 runs (10 atoms, 100 k-points): from 10 s (bands at 36 k-points) to 80 s (bands at 320 k-points) on 16 vCPUs, summing to 4.6 min.", "BoltzTraP2, band interpolation and Boltzmann transport, 4 runs (10 atoms): from 3 s (6 bands, 36 irreducible k-points) to 7 s (5 bands, 78 irreducible k-points) on 4 vCPUs (Intel Xeon), summing to 17 s.", "Together these used 74 vCPU-minutes."]}}